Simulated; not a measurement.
{"subject": "A step of wet etching: the Si–Si bond of SiH₂F–SiH₃, attacked in water by water, helped by H₃PO₄, with 3 further water molecules", "context": "The cluster is a free molecule that stands for one site of silicon, with no lattice to hold it. The etchant is met in hot phosphoric acid. Clusters and etchants are crossed systematically, so this needn't be a workable etch, and one step's rate isn't a film's etch rate.", "cluster_smiles": "F[SiH2:1][SiH3:2]", "etchant_smiles": "[OH2:3].OP(O)(O)=O", "numbered_atoms": "1 is the centre, 2 leaves it, and 3 or an atom like it attacks. Protons on N, O, S and halogens are free to move, so the names are of the starting forms.", "total_charge": 0, "method": {"search": "A learned potential (OrbMol-v2), with a correction for the solvent that we fitted to DFT, searched at random for the complexes, intermediates and saddles, with protons passing directly or by way of the other molecules. It kept only paths on which the named etchant breaks the named bond, though a water may bind the centre too, and which leave the cluster's other bonds whole. So an attack by another of the molecules, on another bond or on a capping group may be faster. Most of that search ran on a quicker network that we taught to copy the potential, which then refined the lowest. All structures are closed shells, so no path by way of radicals, or of the solid's own electrons and holes, was searched.", "structures_and_vibrations": "B3LYP-D4 in PySCF, in a C-PCM continuum of water with SMD's radii (but at least 2 Å for metals), then converged the lowest candidates, followed each saddle downhill to both its ends by relaxations in short steps, and gave the vibrations, by differences of its forces. Its basis is def2-SVP on H to F, and def2-TZVP on heavier atoms without the main groups' f functions, with diffuse functions on N, chalcogens and halogens. Every structure, vibration and energy here is from DFT or beyond. ", "energies": "Final energies are single points by PySCF, in the def2-TZVPD basis with density fitting, in SMD's continuum of water at 25 °C, with SMD18's radii for Br and I and at least 2 Å for each metal. Elements past Kr have def2's scalar-relativistic core potentials, and there is no other relativity, no spin–orbit coupling and no counterpoise correction. The second continuum is C-PCM, with 1.2 times the van der Waals radii (1.32 Å for H, and at least 2.4 Å for metals) and no surface tensions. The values in a vacuum are on the same structures. There most ions with two or more negative charges don't bind their last electrons, which only the basis holds in. CCSD(T) is a composite estimate of its basis limit in a vacuum, with ωB97M-V's solvation energy added: Hartree–Fock in quadruple zeta, MP2's correlation extrapolated from triple and quadruple zeta (both by PySCF), and Psi4's DLPNO-CCSD(T) less its local MP2 in triple zeta, with its normal cut-offs, but for a tight one on pairs and looser ones on triples. The bases are jun-cc-pV(n+d)Z for H, B to F and Al to Cl, cc-pwCVnZ for the d block, and aug-cc-pwCVnZ less its highest diffuse shell for the heavier p block, with core potentials from Cu on. The d block's outer cores and the heavier p block's d shells are correlated, and other cores are frozen. On 14 small reactions of ours, the local approximation was 0.014 eV (0.6% of their mean size) from canonical CCSD(T) on average, and at most 0.04 eV (3%), and bound every complex a little too weakly.", "charges_and_bond_orders": "Charges, Wiberg's bond orders (both in intrinsic atomic orbitals) and frontier levels are ωB97M-V's in SMD. Atoms are numbered by their lines in that point's own structure, and angles are in degrees.", "free_energies": "A free energy adds to each method's energy the zero-point and thermal terms of a rigid rotor and harmonic oscillator, with Grimme's free-rotor entropy for soft modes, at 1 mol/L. Each state is the lowest arrangement that was found for it, with no symmetry number or entropy of conformers, so values are for one bond. Changes of conformer and of hydrogen bonds, the moves of protons away from an intermediate's centre or within the reactants' and products' complexes, and a metal's uptake of water are all taken to be fast.", "barriers_and_rates": "The barrier is the largest rise in free energy along the path, from the separate reactants, their complex, or any intermediate that is reached before that rise's top. B3LYP-D4, with estimated thermal terms, judges which minima off the path are so reached. But where such a minimum seemed deep enough to raise the barrier, and its way in lay within about 30 kJ/mol of that top, ωB97M-V at 25 °C settles it for all methods. Every method's barrier is along the path that is lowest by ωB97M-V, which needn't be its own lowest. Rates are Eyring's, with no tunnelling or recrossing. The continuum is that of pure water at 25 °C at every temperature, which is a rough stand-in for a hot or concentrated bath, and its own entropy is counted in the energy. Bringing molecules together costs a gas's entropy here, so a barrier from the separate reactants probably grows too fast with temperature, by roughly 15 kJ/mol in 100 K, and these rates give no reliable activation energy."}, "known_errors": "These calculations missed their check against measurements, in every method. On 31 measured rates of molecules in water, ωB97M-V's barriers are 13 kJ/mol (17%) off on average, which is over a hundredfold in rate. It orders 49 of 53 clearly different pairs of molecules' rates rightly, but its differences are about as far off as the measured ones are large. Against 19 etch rates of Si, Ge and their compounds, each taken as one site's barrier, it's 27 kJ/mol (30%) off, and orders only 16 of 21 clear pairs rightly, so it doesn't predict selectivities. Its 22 activation energies are 30 kJ/mol (51%) too low on average. No molecule tested an oxidation, fluoride's attack on Si, or any bond of Si or Ge but Si–O, and nothing tested HfO₂, ZrO₂, a low-k film or any III–V compound but AlN. For Si–Si and Si–H bonds, ωB97M-V's barriers are 4 kJ/mol (5%) off on average against five etch rates of silicon, in baths with no oxidant. Water's own path also runs in such a bath, so a barrier above water's doesn't mean that this etchant slows the step. In our own tests, three new searches in place of the one, with an earlier and less thorough way of following them up, moved 102 barriers by 4 kJ/mol (6%) on average, 13 of them by over 10, and by at most 26. Converging and vibrating the structures again in a triple-zeta basis on every atom moved 21 smaller cases' barriers by 1.2 kJ/mol (1.4%) on average, and by at most 4. The forces leave out the grid's response. Adding it, on a finer grid, moved 34 structures' free energies by 0.3 kJ/mol on average (0.4% of a typical barrier), and by at most 3.", "separate_reactants": {"about": "The zero of every level is the cluster alone at 1 mol/L, and the etchant together with its waters at 1 mol/L, each in the continuum.", "cluster": {"centre": "Si2", "centre's_charge": 0.93, "centre's_neighbours": [{"atoms": "Si2–Si3", "group": "SiH₃, which leaves", "length_ang": 2.348, "bond_order": 0.98, "charge": 0.37}, {"atoms": "Si2–F1", "group": "F", "length_ang": 1.64, "bond_order": 0.6, "charge": -0.6, "hydrogen_bonds_accepted": 0, "angle_from_the_leaving_atom": 109}, {"atoms": "Si2–H4", "group": "H", "length_ang": 1.483, "bond_order": 0.92, "charge": -0.16, "angle_from_the_leaving_atom": 113}, {"atoms": "Si2–H5", "group": "H", "length_ang": 1.483, "bond_order": 0.92, "charge": -0.16, "angle_from_the_leaving_atom": 113}], "highest_filled_eV": -10.294, "lowest_empty_eV": 0.876}, "etchant_with_its_waters": {"molecules": "H₃PO₄ + 4 H₂O", "highest_filled_eV": -11.133}}, "mechanism": "associative: the centre takes a new group, and the bond breaks afterwards", "lowest_path_found": [{"point": "the reactants' complex", "molecules": "H₃PO₄ + Si₂H₅F + 4 H₂O", "free_energy_at_25_C_kJ_per_mol": {"ωB97M-V": 24.9, "PBE0-D3(BJ)": 25.6, "r²SCAN-D4": 26.6, "LC-ωPBE-D3(BJ)": 25.3, "ωB97M-V in C-PCM": 33.4}, "energy_without_thermal_terms_by_ωB97M-V_kJ_per_mol": -32.5, "centre": "Si2", "centre's_charge": 0.9, "centre's_neighbours": [{"atoms": "Si2–Si3", "group": "SiH₃, which leaves", "length_ang": 2.347, "bond_order": 0.98, "charge": 0.37}, {"atoms": "Si2–F1", "group": "F", "length_ang": 1.656, "bond_order": 0.57, "charge": -0.61, "hydrogen_bonds_accepted": 0, "angle_from_the_leaving_atom": 107}, {"atoms": "Si2–H13", "group": "H", "length_ang": 1.479, "bond_order": 0.92, "charge": -0.17, "angle_from_the_leaving_atom": 115}, {"atoms": "Si2–H14", "group": "H", "length_ang": 1.478, "bond_order": 0.92, "charge": -0.16, "angle_from_the_leaving_atom": 115}]}, {"point": "saddle 1", "what": "Between the two ends of its descents, Si2–O4 forms and H24 moves from O4 to O10.", "unstable_mode_per_cm": "166i", "that_mode_mostly_changes": ["Si2–O4", "O10–H24"], "free_energy_at_25_C_kJ_per_mol": {"ωB97M-V": 92.8, "PBE0-D3(BJ)": 91.2, "r²SCAN-D4": 86.6, "LC-ωPBE-D3(BJ)": 93.6, "ωB97M-V in C-PCM": 100.5}, "energy_without_thermal_terms_by_ωB97M-V_kJ_per_mol": 33.0, "centre": "Si2", "centre's_charge": 0.91, "centre's_neighbours": [{"atoms": "Si2–Si3", "group": "SiH₃, which leaves", "length_ang": 2.344, "bond_order": 0.97, "charge": 0.34}, {"atoms": "Si2–F1", "group": "F", "length_ang": 1.749, "bond_order": 0.43, "charge": -0.61, "hydrogen_bonds_accepted": 1, "angle_from_the_leaving_atom": 100}, {"atoms": "Si2–O4", "group": "OH₂", "length_ang": 1.912, "bond_order": 0.42, "charge": -0.69, "hydrogen_bonds_accepted": 1, "angle_from_the_leaving_atom": 106}, {"atoms": "Si2–H13", "group": "H", "length_ang": 1.503, "bond_order": 0.88, "charge": -0.2, "angle_from_the_leaving_atom": 112}, {"atoms": "Si2–H14", "group": "H", "length_ang": 1.513, "bond_order": 0.84, "charge": -0.23, "angle_from_the_leaving_atom": 103}], "other_changing_bonds": [{"atoms": "O4–H24", "length_ang": 1.061, "bond_order": 0.59}, {"atoms": "O10–H24", "length_ang": 1.439, "bond_order": 0.24}]}, {"point": "intermediate 1", "what": "an adduct", "molecules": "H₄PO₄⁺ + Si₂H₆OF⁻ + 3 H₂O", "free_energy_at_25_C_kJ_per_mol": {"ωB97M-V": 67.9, "PBE0-D3(BJ)": 60.8, "r²SCAN-D4": 56.3, "LC-ωPBE-D3(BJ)": 66.2, "ωB97M-V in C-PCM": 70.8}, "energy_without_thermal_terms_by_ωB97M-V_kJ_per_mol": 28.8, "centre": "Si2", "centre's_charge": 1.03, "centre's_neighbours": [{"atoms": "Si2–Si3", "group": "SiH₃, which leaves", "length_ang": 2.452, "bond_order": 0.83, "charge": 0.19}, {"atoms": "Si2–F1", "group": "F", "length_ang": 1.801, "bond_order": 0.37, "charge": -0.64, "hydrogen_bonds_accepted": 1, "angle_from_the_leaving_atom": 179}, {"atoms": "Si2–O4", "group": "OH", "length_ang": 1.731, "bond_order": 0.62, "charge": -0.82, "hydrogen_bonds_accepted": 1, "angle_from_the_leaving_atom": 95}, {"atoms": "Si2–H13", "group": "H", "length_ang": 1.493, "bond_order": 0.86, "charge": -0.21, "angle_from_the_leaving_atom": 93}, {"atoms": "Si2–H14", "group": "H", "length_ang": 1.493, "bond_order": 0.86, "charge": -0.22, "angle_from_the_leaving_atom": 91}], "imaginary_modes_counted_as_real_per_cm": ["31i", "5i"]}, {"point": "saddle 2", "what": "Between the two ends of its descents, Si2–Si3 breaks.", "unstable_mode_per_cm": "12, which isn't imaginary", "that_mode_mostly_changes": ["Si2–Si3"], "free_energy_at_25_C_kJ_per_mol": {"ωB97M-V": 103.7, "PBE0-D3(BJ)": 101.7, "r²SCAN-D4": 97.4, "LC-ωPBE-D3(BJ)": 115.8, "ωB97M-V in C-PCM": 111.9}, "energy_without_thermal_terms_by_ωB97M-V_kJ_per_mol": 53.9, "centre": "Si2", "centre's_charge": 1.38, "centre's_neighbours": [{"atoms": "Si2–Si3", "group": "SiH₃, which leaves", "length_ang": 3.288, "bond_order": 0.17, "charge": -0.21}, {"atoms": "Si2–F1", "group": "F", "length_ang": 1.644, "bond_order": 0.58, "charge": -0.58, "hydrogen_bonds_accepted": 1, "angle_from_the_leaving_atom": 172}, {"atoms": "Si2–O4", "group": "OH", "length_ang": 1.662, "bond_order": 0.71, "charge": -0.86, "hydrogen_bonds_accepted": 1, "angle_from_the_leaving_atom": 83}, {"atoms": "Si2–H13", "group": "H", "length_ang": 1.466, "bond_order": 0.88, "charge": -0.19, "angle_from_the_leaving_atom": 83}, {"atoms": "Si2–H14", "group": "H", "length_ang": 1.471, "bond_order": 0.88, "charge": -0.17, "angle_from_the_leaving_atom": 67}]}, {"point": "intermediate 2", "what": "an intermediate with the bond broken and a new group on the centre", "molecules": "H₃PO₄ + SiH₃OF + SiH₃⁻ + H₃O⁺ + 2 H₂O", "free_energy_at_25_C_kJ_per_mol": {"ωB97M-V": 94.1, "PBE0-D3(BJ)": 88.2, "r²SCAN-D4": 82.1, "LC-ωPBE-D3(BJ)": 106.0, "ωB97M-V in C-PCM": 97.7}, "energy_without_thermal_terms_by_ωB97M-V_kJ_per_mol": 46.7, "centre": "Si2", "centre's_charge": 1.44, "centre's_neighbours": [{"atoms": "Si2–Si3", "group": "SiH₃, which leaves", "length_ang": 4.231, "bond_order": 0, "charge": -0.2}, {"atoms": "Si2–F1", "group": "F", "length_ang": 1.634, "bond_order": 0.59, "charge": -0.58, "hydrogen_bonds_accepted": 1, "angle_from_the_leaving_atom": 107}, {"atoms": "Si2–O4", "group": "OH", "length_ang": 1.635, "bond_order": 0.79, "charge": -0.87, "hydrogen_bonds_accepted": 1, "angle_from_the_leaving_atom": 43}, {"atoms": "Si2–H13", "group": "H", "length_ang": 1.472, "bond_order": 0.89, "charge": -0.18, "angle_from_the_leaving_atom": 72}, {"atoms": "Si2–H14", "group": "H", "length_ang": 1.47, "bond_order": 0.9, "charge": -0.17, "angle_from_the_leaving_atom": 142}]}, {"point": "saddle 3", "what": "Between the two ends of its descents, H18 moves from O9 to O4 and H19 moves from O4 to Si3.", "unstable_mode_per_cm": "689i", "that_mode_mostly_changes": ["Si3–H19", "O4–H19"], "free_energy_at_25_C_kJ_per_mol": {"ωB97M-V": 92.6, "PBE0-D3(BJ)": 84.0, "r²SCAN-D4": 73.6, "LC-ωPBE-D3(BJ)": 102.0, "ωB97M-V in C-PCM": 96.9}, "energy_without_thermal_terms_by_ωB97M-V_kJ_per_mol": 54.5, "note": "By ωB97M-V, with the thermal terms, it lies under a neighbouring minimum, and so is no barrier from that side.", "centre": "Si2", "centre's_charge": 1.43, "centre's_neighbours": [{"atoms": "Si2–Si3", "group": "SiH₃, which leaves", "length_ang": 4.137, "bond_order": 0, "charge": -0.08}, {"atoms": "Si2–F1", "group": "F", "length_ang": 1.642, "bond_order": 0.58, "charge": -0.58, "hydrogen_bonds_accepted": 1, "angle_from_the_leaving_atom": 106}, {"atoms": "Si2–O4", "group": "OH", "length_ang": 1.621, "bond_order": 0.83, "charge": -0.91, "hydrogen_bonds_accepted": 1, "angle_from_the_leaving_atom": 40}, {"atoms": "Si2–H13", "group": "H", "length_ang": 1.475, "bond_order": 0.88, "charge": -0.19, "angle_from_the_leaving_atom": 75}, {"atoms": "Si2–H14", "group": "H", "length_ang": 1.474, "bond_order": 0.89, "charge": -0.18, "angle_from_the_leaving_atom": 144}], "other_changing_bonds": [{"atoms": "Si3–H19", "length_ang": 1.957, "bond_order": 0.42}, {"atoms": "O4–H18", "length_ang": 1.506, "bond_order": 0.19}, {"atoms": "O4–H19", "length_ang": 1.144, "bond_order": 0.48}, {"atoms": "O9–H18", "length_ang": 1.031, "bond_order": 0.64}]}, {"point": "the products' complex", "molecules": "H₃PO₄ + SiH₃OF + SiH₄ + 3 H₂O", "free_energy_at_25_C_kJ_per_mol": {"ωB97M-V": -87.9, "PBE0-D3(BJ)": -69.3, "r²SCAN-D4": -82.1, "LC-ωPBE-D3(BJ)": -75.9, "ωB97M-V in C-PCM": -84.6}, "energy_without_thermal_terms_by_ωB97M-V_kJ_per_mol": -131.7, "centre": "Si2", "centre's_charge": 1.44, "centre's_neighbours": [{"atoms": "Si2–Si3", "group": "SiH₄, which leaves", "length_ang": 4.282, "bond_order": 0, "charge": 0.57}, {"atoms": "Si2–F1", "group": "F", "length_ang": 1.635, "bond_order": 0.59, "charge": -0.59, "hydrogen_bonds_accepted": 1}, {"atoms": "Si2–O4", "group": "OH", "length_ang": 1.626, "bond_order": 0.82, "charge": -0.91, "hydrogen_bonds_accepted": 1}, {"atoms": "Si2–H13", "group": "H", "length_ang": 1.474, "bond_order": 0.88, "charge": -0.2}, {"atoms": "Si2–H14", "group": "H", "length_ang": 1.472, "bond_order": 0.9, "charge": -0.18}]}], "barrier": {"at_25_C_kJ_per_mol": {"ωB97M-V": 103.7, "PBE0-D3(BJ)": 101.7, "r²SCAN-D4": 97.4, "LC-ωPBE-D3(BJ)": 115.8, "ωB97M-V in C-PCM": 111.9}, "range_over_the_methods_kJ_per_mol": 18.4, "that_range_as_percent_of_ωB97M-V's_barrier": 18, "by_ωB97M-V_it_runs": "from the separate reactants to saddle 2", "its_parts_by_ωB97M-V_kJ_per_mol": {"energy_in_a_vacuum": 29.2, "the_continuum": 24.7, "zero_point_energy": -1.6, "thermal_enthalpy": -0.4, "minus_T_times_entropy": 51.7}, "the_same_rise_by_the_structures'_B3LYP-D4_kJ_per_mol": 117.5}, "rates": [{"celsius": 25, "barrier_by_ωB97M-V_kJ_per_mol": 103.7, "log10_of_the_rate_per_second_with_1_mol_per_L_of_etchant": {"ωB97M-V": -5.4, "PBE0-D3(BJ)": -5.0, "r²SCAN-D4": -4.3, "LC-ωPBE-D3(BJ)": -7.5, "ωB97M-V in C-PCM": -6.8}, "log10_of_the_dilute_rate_constant_from_the_separate_reactants_by_ωB97M-V_L_per_mol_s": -5.4}, {"celsius": 80, "barrier_by_ωB97M-V_kJ_per_mol": 113.7, "log10_of_the_rate_per_second_with_1_mol_per_L_of_etchant": {"ωB97M-V": -3.9, "PBE0-D3(BJ)": -3.7, "r²SCAN-D4": -3.0, "LC-ωPBE-D3(BJ)": -5.7, "ωB97M-V in C-PCM": -5.2}}, {"celsius": 160, "barrier_by_ωB97M-V_kJ_per_mol": 128.3, "log10_of_the_rate_per_second_with_1_mol_per_L_of_etchant": {"ωB97M-V": -2.5, "PBE0-D3(BJ)": -2.3, "r²SCAN-D4": -1.8, "LC-ωPBE-D3(BJ)": -4.0, "ωB97M-V in C-PCM": -3.5}}], "another_path": {"mechanism": "associative: the centre takes a new group, and the bond breaks afterwards", "points": ["the reactants' complex", "saddle 1", "intermediate 1", {"point": "saddle 4", "what": "Between the two ends of its descents, Si2–Si3 breaks, H18 moves from O9 to O10 and H23 moves from O10 to Si3.", "unstable_mode_per_cm": "106i", "that_mode_mostly_changes": ["Si2–Si3", "Si3–H23"], "free_energy_at_25_C_kJ_per_mol": {"ωB97M-V": 106.9, "PBE0-D3(BJ)": 101.7, "r²SCAN-D4": 97.4, "LC-ωPBE-D3(BJ)": 115.0, "ωB97M-V in C-PCM": 113.9}, "energy_without_thermal_terms_by_ωB97M-V_kJ_per_mol": 62.7, "centre": "Si2", "centre's_charge": 1.32, "centre's_neighbours": [{"atoms": "Si2–Si3", "group": "SiH₃, which leaves", "length_ang": 3.049, "bond_order": 0.29, "charge": -0.16}, {"atoms": "Si2–F1", "group": "F", "length_ang": 1.663, "bond_order": 0.54, "charge": -0.59, "hydrogen_bonds_accepted": 1, "angle_from_the_leaving_atom": 170}, {"atoms": "Si2–O4", "group": "OH", "length_ang": 1.671, "bond_order": 0.7, "charge": -0.86, "hydrogen_bonds_accepted": 1, "angle_from_the_leaving_atom": 90}, {"atoms": "Si2–H13", "group": "H", "length_ang": 1.471, "bond_order": 0.87, "charge": -0.17, "angle_from_the_leaving_atom": 68}, {"atoms": "Si2–H14", "group": "H", "length_ang": 1.467, "bond_order": 0.87, "charge": -0.19, "angle_from_the_leaving_atom": 83}], "other_changing_bonds": [{"atoms": "Si3–H23", "length_ang": 2.225, "bond_order": 0.19}, {"atoms": "O9–H18", "length_ang": 1.377, "bond_order": 0.27}, {"atoms": "O10–H18", "length_ang": 1.081, "bond_order": 0.55}, {"atoms": "O10–H23", "length_ang": 1.039, "bond_order": 0.65}]}, "the products' complex"], "barrier_at_25_C_kJ_per_mol": {"ωB97M-V": 106.9, "PBE0-D3(BJ)": 101.7, "r²SCAN-D4": 97.4, "LC-ωPBE-D3(BJ)": 115.0, "ωB97M-V in C-PCM": 113.9}}, "other_minima": [{"point": "intermediate 3", "what": "an adduct", "molecules": "H₃PO₄ + Si₂H₇OF + 3 H₂O", "free_energy_at_25_C_kJ_per_mol": {"ωB97M-V": 32.1, "PBE0-D3(BJ)": 37.9, "r²SCAN-D4": 36.9, "LC-ωPBE-D3(BJ)": 34.4, "ωB97M-V in C-PCM": 37.9}, "energy_without_thermal_terms_by_ωB97M-V_kJ_per_mol": -31.8, "centre": "Si2", "centre's_charge": 0.87, "centre's_neighbours": [{"atoms": "Si2–Si3", "group": "SiH₃, which leaves", "length_ang": 2.347, "bond_order": 0.98, "charge": 0.36}, {"atoms": "Si2–F1", "group": "F", "length_ang": 1.704, "bond_order": 0.5, "charge": -0.62, "hydrogen_bonds_accepted": 1, "angle_from_the_leaving_atom": 98}, {"atoms": "Si2–O11", "group": "OH₂", "length_ang": 2.354, "bond_order": 0.2, "charge": -0.75, "hydrogen_bonds_accepted": 0, "angle_from_the_leaving_atom": 88}, {"atoms": "Si2–H13", "group": "H", "length_ang": 1.469, "bond_order": 0.92, "charge": -0.17, "angle_from_the_leaving_atom": 123}, {"atoms": "Si2–H14", "group": "H", "length_ang": 1.478, "bond_order": 0.92, "charge": -0.16, "angle_from_the_leaving_atom": 116}]}], "net_reaction": {"about": "That bond's reaction with the neutral reagent, between separate molecules in the continuum with no explicit water, each at 1 mol/L but for water, which is pure. Against eight measured equilibria, ωB97M-V's net reactions are 28 kJ/mol (109%) too favourable for the four in which HF replaces a borate's OH, and 6 (47%) off on average for the rest.", "smiles": "F[SiH2][SiH3] + O >> O[SiH2]F + [SiH4]", "free_energy_at_25_C_kJ_per_mol": {"ωB97M-V": -121.2, "PBE0-D3(BJ)": -100.6, "r²SCAN-D4": -114.8, "LC-ωPBE-D3(BJ)": -107.1, "CCSD(T)": -116.6, "ωB97M-V in C-PCM": -125.6}, "energy_without_thermal_terms_by_ωB97M-V_kJ_per_mol": -107.8}, "other_saddles_or_held_points": {"about": "These are the structures' own B3LYP-D4 energies, with no thermal terms, above the reactants' complex. None is on the paths above.", "list": [{"between": ["the reactants' complex", "intermediate 3"], "is_a_saddle": false, "energy_kJ_per_mol": 28.0, "changing_bonds_ang": ["Si–O 3.37"]}, {"between": ["the products' complex", "intermediate 3"], "is_a_saddle": true, "energy_kJ_per_mol": 102.6, "changing_bonds_ang": ["Si–Si 2.90", "Si–H 2.23", "O–H 1.03", "O–H 1.03", "O–H 1.51"]}]}, "starts_in_the_search": 8835, "doubts": ["Some of these results are doubtful; see the notes after them."], "series": ["Si–SiH₃, with H or F on the centre, in which what changes is the number of F groups on the centre", "SiH₂F–SiH₃ with each etchant"], "structures_ang": {"the separate cluster": ["F 0.768 0.328 -2.106", "Si 0.997 -0.154 -0.556", "Si -1.007 0.138 0.632", "H 2.106 0.674 -0.023", "H 1.417 -1.574 -0.622", "H -2.090 -0.667 0.011", "H -0.794 -0.316 2.031", "H -1.397 1.571 0.634"], "the reactants' complex": ["F -1.699 -4.139 0.139", "Si -0.891 -2.758 -0.288", "Si 1.178 -3.430 -1.169", "O -1.390 2.223 0.927", "O 0.822 1.702 -2.144", "P -0.179 0.489 -2.022", "O 0.439 -0.520 -0.981", "O -1.526 1.034 -1.411", "O -0.417 -0.153 -3.330", "O 1.567 0.421 1.091", "O 1.089 3.006 0.114", "O -0.636 0.359 2.779", "H -0.807 -1.997 0.977", "H -1.801 -2.111 -1.256", "H 1.308 -4.912 -1.094", "H 1.299 -3.027 -2.592", "H 2.293 -2.831 -0.392", "H -2.174 2.734 1.182", "H -1.221 1.579 1.659", "H 0.960 2.257 -1.310", "H 0.901 -0.134 -0.136", "H -1.485 1.473 -0.502", "H 1.635 1.376 0.880", "H 0.869 0.373 1.785", "H 1.381 3.929 0.157", "H 0.173 2.972 0.480", "H -0.601 0.582 3.724", "H -1.087 -0.499 2.731"], "saddle 1": ["F -0.655 0.168 1.183", "Si -0.730 1.895 1.449", "Si 1.248 2.209 2.668", "O -0.205 1.858 -0.389", "O -1.612 -1.883 -0.100", "P -0.606 -2.571 -1.098", "O -1.497 -3.674 -1.805", "O -0.301 -1.553 -2.244", "O 0.623 -3.112 -0.471", "O 1.642 0.360 -1.158", "O 2.359 -1.376 0.786", "O -1.784 0.509 -2.437", "H -1.906 1.640 2.348", "H -1.145 3.306 1.093", "H 1.778 0.939 3.238", "H 2.315 2.790 1.806", "H 1.016 3.156 3.794", "H -0.049 2.745 -0.757", "H -0.958 -0.765 -2.355", "H -1.253 -1.101 0.399", "H -1.626 -4.492 -1.293", "H 1.191 -0.286 -1.735", "H 1.965 -0.191 -0.394", "H 0.583 1.221 -0.703", "H 2.011 -1.144 1.661", "H 1.739 -2.058 0.433", "H -2.713 0.345 -2.208", "H -1.433 1.065 -1.712"], "intermediate 1": ["F -0.021 -2.456 1.095", "Si 1.319 -1.417 1.702", "Si 3.132 0.020 2.515", "O 1.505 -0.970 0.040", "O -0.370 -0.460 -1.520", "P -1.408 0.602 -1.094", "O -1.727 1.520 -2.294", "O -2.726 -0.049 -0.633", "O -0.868 1.472 0.064", "O 1.503 2.367 -0.059", "O -2.600 0.531 -4.464", "O -2.571 -1.855 1.084", "H 1.967 -2.651 2.235", "H 0.322 -0.707 2.558", "H 2.997 1.492 2.214", "H 3.163 -0.032 4.014", "H 4.540 -0.290 2.096", "H 0.097 1.844 0.007", "H 2.198 -0.319 -0.147", "H 0.409 -0.707 -0.853", "H -2.077 1.089 -3.167", "H -2.811 -1.523 1.964", "H 2.005 2.146 0.747", "H 1.532 3.335 -0.121", "H -1.914 0.021 -4.927", "H -3.318 -0.104 -4.304", "H -2.669 -0.803 0.106", "H -1.610 -2.096 1.141"], "saddle 2": ["F -0.787 -2.816 -0.528", "Si 0.567 -2.036 -0.016", "Si 3.499 -0.877 0.918", "O 0.817 -1.061 -1.339", "O -0.082 2.351 -0.822", "P -1.301 1.624 -1.268", "O -2.054 0.960 -0.073", "O -2.387 2.557 -1.934", "O -1.029 0.521 -2.353", "O 1.331 1.492 1.155", "O -0.797 0.931 2.472", "O -3.214 -1.271 -0.416", "H 0.122 -1.351 1.201", "H 1.580 -3.090 0.142", "H 4.634 0.024 1.369", "H 3.593 -1.952 1.983", "H 4.195 -1.592 -0.224", "H -0.323 -0.133 -2.071", "H 1.636 -0.536 -1.311", "H 0.867 1.801 0.301", "H -2.553 0.069 -0.250", "H -2.060 3.138 -2.644", "H 1.910 0.642 0.964", "H 0.553 1.236 1.777", "H -1.084 1.662 3.041", "H -1.388 0.961 1.689", "H -2.511 -1.938 -0.525", "H -3.733 -1.311 -1.236"], "intermediate 2": ["F 0.307 -2.788 -0.132", "Si 1.175 -2.270 -1.415", "Si 3.602 0.913 -0.045", "O 1.147 -0.636 -1.448", "O -1.198 2.015 0.040", "P -1.771 1.276 -1.121", "O -2.470 -0.061 -0.698", "O -2.804 2.133 -1.958", "O -0.772 0.909 -2.260", "O 0.702 1.046 1.474", "O -0.260 -1.186 2.186", "O -2.918 -0.473 1.843", "H 2.538 -2.788 -1.210", "H 0.477 -2.775 -2.607", "H 4.201 1.550 1.193", "H 4.624 -0.179 -0.286", "H 4.047 1.918 -1.088", "H -0.011 0.306 -1.973", "H 1.805 -0.099 -0.870", "H -0.029 1.455 0.887", "H -2.671 -0.182 0.285", "H -3.521 2.542 -1.443", "H 1.532 0.908 0.888", "H 0.351 0.108 1.769", "H -0.075 -1.831 1.480", "H -1.230 -1.019 2.132", "H -3.625 -1.114 2.025", "H -3.153 0.322 2.351"], "saddle 3": ["F 0.448 -2.811 0.018", "Si 1.122 -2.242 -1.366", "Si 3.628 0.849 -0.234", "O 1.143 -0.622 -1.333", "O -1.229 2.019 0.125", "P -1.727 1.313 -1.093", "O -2.474 -0.021 -0.744", "O -2.701 2.202 -1.967", "O -0.657 0.962 -2.163", "O 0.680 1.043 1.498", "O -0.280 -1.155 2.214", "O -2.943 -0.549 1.776", "H 2.482 -2.814 -1.384", "H 0.248 -2.730 -2.449", "H 3.914 1.643 1.021", "H 4.759 -0.151 -0.201", "H 4.108 1.809 -1.296", "H 0.081 0.316 -1.843", "H 1.991 -0.050 -0.819", "H -0.070 1.469 0.934", "H -2.684 -0.186 0.231", "H -3.451 2.592 -1.484", "H 1.451 0.884 0.888", "H 0.315 0.098 1.806", "H -0.047 -1.814 1.534", "H -1.252 -1.015 2.117", "H -3.606 -1.246 1.908", "H -3.251 0.205 2.307"], "the products' complex": ["F -0.140 -3.245 0.163", "Si 0.912 -2.863 -1.029", "Si 2.040 -0.202 2.131", "O 0.403 -1.511 -1.776", "O -0.524 3.086 -0.024", "P -0.716 1.567 -0.310", "O -1.419 0.991 0.972", "O -1.781 1.580 -1.472", "O 0.539 0.840 -0.666", "O 1.721 3.856 0.984", "O -2.280 -0.918 -2.152", "O -2.371 -1.390 0.608", "H 2.216 -2.695 -0.363", "H 0.853 -3.975 -1.991", "H 0.897 -1.087 1.814", "H 2.732 -0.727 3.337", "H 1.559 1.170 2.419", "H 0.496 -0.607 -1.335", "H 3.000 -0.178 1.003", "H 0.363 3.373 0.390", "H -1.763 0.033 0.879", "H -2.035 0.663 -1.804", "H 1.951 3.324 1.764", "H 1.677 4.770 1.308", "H -1.366 -1.270 -2.247", "H -2.766 -1.173 -2.951", "H -1.675 -2.062 0.709", "H -2.525 -1.349 -0.362"], "saddle 4": ["F -0.063 -2.456 1.574", "Si 1.104 -1.281 1.724", "Si 3.459 0.553 2.348", "O 1.420 -1.130 0.090", "O -0.398 -0.490 -1.685", "P -1.394 0.623 -1.200", "O -1.676 1.549 -2.416", "O -2.761 -0.060 -0.879", "O -0.848 1.406 -0.043", "O 1.467 2.135 0.345", "O -2.751 0.536 -4.521", "O -2.725 -2.045 0.757", "H 2.137 -1.972 2.509", "H 0.325 -0.212 2.361", "H 4.219 1.863 2.407", "H 3.254 0.289 3.823", "H 4.594 -0.398 2.043", "H 0.452 1.804 0.170", "H 2.202 -0.600 -0.133", "H 0.300 -0.771 -1.016", "H -2.105 1.125 -3.244", "H -3.231 -1.856 1.563", "H 1.972 1.493 0.987", "H 1.440 3.010 0.774", "H -2.221 -0.200 -4.868", "H -3.617 0.144 -4.320", "H -2.740 -0.838 -0.213", "H -1.814 -2.223 1.064"], "intermediate 3": ["F 2.754 0.227 -1.532", "Si 1.637 -1.012 -1.881", "Si 1.903 -2.257 0.091", "O 0.239 1.421 2.165", "O -0.675 -0.585 0.756", "P -1.855 -0.116 -0.170", "O -3.120 0.172 0.717", "O -1.450 1.290 -0.760", "O -2.164 -1.149 -1.187", "O -2.484 1.904 2.561", "O -0.125 -2.467 -2.444", "O 1.025 2.199 -0.348", "H 0.479 -0.142 -2.127", "H 2.245 -1.592 -3.096", "H 0.793 -3.197 0.374", "H 2.114 -1.358 1.254", "H 3.148 -3.066 -0.065", "H 0.684 1.855 1.399", "H 0.916 1.298 2.848", "H -0.297 0.115 1.378", "H -2.952 0.869 1.439", "H -0.501 1.598 -0.656", "H -2.724 2.815 2.331", "H -1.501 1.872 2.504", "H -0.090 -3.401 -2.182", "H -0.917 -2.086 -1.987", "H 1.164 3.114 -0.638", "H 1.754 1.681 -0.744"]}, "notes_on_the_results": {"doubts": ["For saddle 2: the surface is so flat that the vibrations don't confirm it as a saddle."]}, "run_times": ["search by a learned potential (OrbMol-v2) plus a model of solvation (28 atoms): 940 s on 32 vCPUs (Intel Xeon).", "convergence of saddles, with the descents to their ends, by B3LYP-D4 in C-PCM water, in PySCF, 6 runs (28 atoms): 923 to 2,164 s each on 8 vCPUs (AMD EPYC, Intel Xeon).", "relaxation of the lowest candidates by B3LYP-D4 in C-PCM water, in PySCF, 9 runs (20 to 28 atoms): 55 to 916 s each on 8 vCPUs (AMD EPYC, Intel Xeon).", "vibrations by B3LYP-D4 in C-PCM water, in PySCF, 10 runs (28 atoms): 456 to 1,094 s each on 32 vCPUs (AMD EPYC, Intel Xeon).", "def2-TZVPD single points in PySCF, in four functionals in SMD water, and in ωB97M-V also in C-PCM and a vacuum, 12 runs (28 atoms): 627 to 909 s each on 8 vCPUs (AMD EPYC, Intel Xeon).", "search by a learned potential (OrbMol-v2) plus a model of solvation, 4 runs (3 to 8 atoms): 10 to 99 s each on 4 vCPUs (AMD EPYC).", "relaxation of the lowest candidates by B3LYP-D4 in C-PCM water, in PySCF, 4 runs (3 to 8 atoms): 15 to 31 s each on 4 vCPUs (AMD EPYC, Intel Xeon).", "vibrations by B3LYP-D4 in C-PCM water, in PySCF, 4 runs (3 to 8 atoms): 7 to 65 s each on 4 vCPUs (AMD EPYC).", "search by a learned potential (OrbMol-v2) plus a model of solvation (20 atoms): 636 s on 16 vCPUs (Intel Xeon).", "vibrations by B3LYP-D4 in C-PCM water, in PySCF (20 atoms): 343 s on 16 vCPUs (AMD EPYC).", "def2-TZVPD single points in PySCF, in four functionals in SMD water, and in ωB97M-V also in C-PCM and a vacuum, 5 runs (3 to 20 atoms): 18 to 464 s each on 4 vCPUs (AMD EPYC, Intel Xeon)."]}